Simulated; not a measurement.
{"formula": "CaPt3Sn2", "space_group": "P6/mmm", "property": "electric field gradients and quadrupole couplings", "method": {"name": "r²SCAN", "program": "our DFT code", "known_error": "In our tests on 74 crystals, 83 quadrupole couplings of various elements lay typically 10% from the measured ones, and within 25% four times in five, though small ones can be far off."}, "notes": ["The gradients are for atoms at rest. Vzz is the tensor's principal value of largest size. The gradients are calculated with harder PAW data than usual, which can change the gradients at elements other than Pt by about a tenth.", "Spin–orbit coupling is left out, which can move the gradients at and beside Pt and Sn. In our tests it moved some heavy elements' by next to nothing, and Bi's in Bi₂Se₃ by over half.", "The gradient at Pt is what is left of large parts that cancel. In our repeats of gradients over 0.3 × 10²¹ V/m² that passed our other checks, our DFT code's and VASP's sizes differed by over a quarter at 3 of 36 sites of Pd and 12 of 55 of Pt."], "caution": "Some of these results are doubtful; see the notes after them.", "structure": {"cell": {"a": 5.77, "c": 4.264}, "sites": [["Ca", "1a", 0, 0, 0], ["Pt", "3g", 0.5, 0, 0.5], ["Sn", "2c", "1/3", "2/3", 0]], "relaxed_in": "r²SCAN", "starting_structure": "a calculated one from the Alexandria database"}, "values": {"sites": {"Ca": {"Vzz_1e21_V_per_m2": null}, "Sn": {"Vzz_1e21_V_per_m2": -16.6, "asymmetry": 0.0}}}, "ground_state": {"method": "r²SCAN", "program": "our DFT code", "energy_above_hull_meV_per_atom": 169, "magnetic_order": "none"}, "notes_on_the_results": {"notes": ["In 10²¹ V/m², Vzz comes out as −0.02 (asymmetry 0.00) at Ca. That isn't given as a value, since it changes much with the k-points.", "At Pt, a coarser mesh of k-points changes the gradient by 24%.", "By Löwdin's projections, Pt's d orbitals hold 9.10 electrons, and dxy + dx²−y² − (dxz + dyz)/2 − dz² is +0.04, with z along the axis of Vzz. These counts move charge from anions to cations, so they compare only between sites with like neighbours, and to about 0.03 electron. A positive imbalance makes Vzz more positive, but uneven p orbitals, which aren't counted, often outweigh it.", "At Sn, a coarser mesh of k-points may change the gradient by up to a quarter, or by 0.04 × 10²¹ V/m² where it is small."]}, "run_times": {"this_property": ["Our DFT code, r²SCAN single point with electric field gradients, 2 runs (6 atoms, 800 eV cutoff): 42 s (1,815 k-points) and 98 s (3,724 k-points) on 4 vCPUs (Intel Xeon).", "Our DFT code, r²SCAN single point (6 atoms, 972 k-points): 21 s on 4 vCPUs (Intel Xeon).", "Together these used 11 vCPU-minutes."]}}